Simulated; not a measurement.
{"formula": "SrLaMnWO6", "space_group": "I-4", "property": "refractive index and optical absorption", "method": {"name": "r²SCAN+U by independent particles, moved to HSE06's gap, without excitons, local fields, phonons or spin–orbit coupling", "program": "dft", "known_error": "We have no test on magnets, and in our tests on 54 other crystals with direct gaps over 1.2 eV, it missed the refractive index measured below the gap by 3% on average."}, "notes": ["Those differ slightly, which adds to the error of any difference between the runs, and can by itself fail a check.", "In a magnet one shift for all transitions is crude, and those within an ion's own shell, which colour many such crystals, are missing. If p, d or f levels of W form a band edge, spin–orbit coupling mixes them, which can brighten a weak or forbidden transition, though not one that parity forbids. r²SCAN+U misplaces the f levels of La, so the transitions from or to them are unreliable.", "Spin–orbit coupling, which is left out, may change the gap and this spectrum.", "The onsets share the error of HSE06's gap. In our tests on 44 magnetic insulators of 3d metals, HSE06 missed the measured gap, mostly an edge of absorption, by 0.7 eV on average, and was usually too wide.", "The remaining notes are on the crystal's structure and ground state.", "The gap in r²SCAN+U may be too narrow, but a U on Mo or W can also open a gap in a crystal that is really a metal.", "The magnetic orders were compared without spin–orbit coupling, which is strong on W, and can change which is lowest.", "r²SCAN+U can choose the wrong magnetic order, or give one to a crystal that really has none."], "caution": "Some of these results are doubtful; see the notes after them.", "structure": {"cell": {"a": 5.733, "c": 8.002}, "sites": [["Sr", "2a", 0, 0, 0], ["La", "2b", 0, 0, 0.5], ["Mn", "2c", 0, 0.5, 0.25], ["W", "2d", 0, 0.5, 0.75], ["O", "4f", 0, 0.5, 0.5123], ["O", "8g", 0.1792, 0.1978, 0.7379]], "relaxed_in": "r²SCAN+U (U = 1.7 eV on Mn and 3 eV on W)", "starting_structure": "a calculated one from the Materials Project"}, "values": {"refractive_index_at_long_wavelengths": 2.23, "electronic_permittivity": 4.98, "refractive_index_at_589_nm": 2.38, "refractive_index_at_589_nm_by_polarisation": {"across c": 2.34, "along c": 2.46}, "birefringence_at_long_wavelengths": 0.12, "birefringence_at_589_nm": 0.127, "abbe_number": null, "onset_of_direct_absorption_at_1_per_μm_eV": 2.07, "onset_above_band_gap_eV": 0.67, "onset_of_direct_absorption_at_10_per_μm_eV": 3.87, "direct_absorption_at_589_nm_per_μm": 1.2, "efficiency_of_an_ideal_solar_cell_0.5_μm_thick_by_direct_absorption_percent": 17.1}, "ground_state": {"method": "r²SCAN+U", "program": "dft", "energy_above_hull_meV_per_atom": 47, "magnetic_order": "antiferromagnetic"}, "notes_on_the_results": {"notes": ["Every transition is moved down by 0.06 eV, which makes the least direct gap 1.41 eV, as in HSE06. That is also its band gap, to within 0.02 eV.", "The transition across r²SCAN+U's least direct gap is weak: its Kane energy 2|p|²/m is 0.03 eV, as a mean over polarisations (0.04 across c and 0.00 along c). That is summed over the 2 transitions within about 0.03 eV of the lowest. No transition at that point up to 3.0 eV higher has a mean Kane energy of 1 eV.", "Direct absorption that is under 1 per μm, but can still matter in a thick piece, begins at the least direct gap of 1.41 eV.", "The polarisations' onsets lie close together: their spread, from where one reaches 1 per μm to where all do, is 0.01 eV.", "Up to 8 eV, the mean ε₂, smoothed, has peaks of 0.89 at 3.0 eV, 2.2 at 4.0 eV and 6.0 at 5.4 eV.", "Light of 589 nm lies above the direct gap, so the index there is the real part of a complex one, which we haven't tested and which can change fast with the wavelength. The mean index rises by 0.0654 from 656 to 486 nm, for an Abbe number of 21.1, which doesn't count, since the crystal absorbs at or near those wavelengths.", "Sunlight (AM1.5G) offers 32.7 mA/cm² above the band gap of 1.40 eV, of which a film 500 nm thick on a mirror, with no reflection at its front, absorbs 17.0. With only the radiative loss of a perfect absorber with that gap, a film's efficiency would be 17.1%.", "HSE06 can hold up moments and open a false gap in a compound of a 4d or 5d metal that is really a metal, as many ruthenates and molybdates are.", "The remaining notes are on the crystal's structure and ground state.", "The lowest calculated mixture of competing phases rests on the fitted energy of W, with which that metal's compounds are usually off by 0.1 eV for each of its atoms, and seldom by over 0.3. Alloys and other metal-rich compounds of W are left out in r²SCAN+U, and one of them might lower the mixture."]}, "run_times": {"this_property": ["HSE06 single point with band energies (20 atoms, 32 k-points, bands at 1 k-point, spin-polarised): 81 s on 16 vCPUs (AMD EPYC).", "PBEsol+U single point, 2 runs (20 atoms, 18 k-points, spin-polarised): 15 to 18 s each on 4 vCPUs (AMD EPYC).", "PBEsol+U search for the lowest filling of the orbitals (20 atoms, 18 k-points, spin-polarised, light settings): 95 s on 4 vCPUs (AMD EPYC).", "HSE06 single point with band energies (20 atoms, 32 k-points, bands at 1 k-point, spin-polarised): 2.4 min on 16 vCPUs (AMD EPYC).", "r²SCAN+U single point with independent-particle optics, 2 runs (20 atoms, 150 k-points, spin-polarised): 66 s (1 k-point for the optics, 80 empty bands) and 15 min (112 empty bands) on 16 vCPUs (AMD EPYC).", "Together these used 5.6 vCPU-hours."]}}